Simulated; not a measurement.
{"formula": "Cs2CuPu3O12", "space_group": "P-1", "property": "relaxed structure and formation energy", "method": {"name": "r²SCAN+U (U = 1 eV on Pu)", "program": "dft", "known_error": "On 18 oxides and halides of Np and Pu in our tests, each left out of the fit of its elements' energies, it missed measured formation enthalpies by 0.04 eV per atom on average, but, partly against estimated enthalpies, it put some halides 0.05 to 0.27 too low."}, "notes": ["A learned potential took the relaxation's first steps, and DFT finished it. No distortion of lower symmetry was looked for, except any that an order of spins or orbitals brings, so the crystal may be unstable against one.", "The values with spin–orbit coupling rest on a further run, with no atom moved and the spins started along c. All the others leave it out.", "The hull is built from a list of measured and predicted phases of these elements, in the same method. Most of those were relaxed by a learned potential and then loosely by DFT, which in a few left the potential's cell as it was.", "The energies of the metals with a U, and of O₂, F₂ and Cl₂, each have a shift that is fitted to measured formation enthalpies.", "The density takes Pu's mass number as 244.", "A label such as Pu1 counts that element's sites, in the structure's order.", "The formation energy is relative to bcc Cs, fcc Cu, Pu's fitted energy and O₂'s fitted energy.", "Our list of phases has no other structure of this formula, so none was compared.", "The moments on plutonium are the spins alone, without the orbital moment, which opposes the spin and is usually as large or larger. The real moments on plutonium, and their order, may be quite different, or they may vanish.", "Plutonium has no stable isotope, so this crystal is radioactive.", "The formation energy isn't corrected for spin–orbit coupling.", "With spin–orbit coupling a gap in r²SCAN+U is usually too narrow, so it needn't be nearer the real one than the gap without.", "r²SCAN+U can choose the wrong magnetic order, or give one to a crystal that really has none.", "With a U, an order of the f orbitals can distort a crystal far more than it really does."], "caution": "Some of these results are doubtful; see the notes after them.", "values": {"formation_energy_eV_per_atom": -2.197, "energy_above_hull_meV_per_atom": 71, "band_gap_eV": 0.99, "gap_is_direct": true, "least_direct_gap_eV": 0.99, "density_g_per_cm3": 6.67, "volume_Å3_per_atom": 17.33, "magnetic_order": "ferromagnetic", "kind_of_order_is_decided_in_this_method": false, "net_moment_μB_per_formula_unit": 5.0, "band_gap_with_spin_orbit_eV": 0.73, "dimensions_of_bonding": 3, "is_polar": false, "nearest_neighbours_Å": {"Pu–O": 1.81, "Cu–O": 1.92, "Cs–O": 3.17}, "neighbours": {"Cs": "13 O at 3.17 to 3.91 Å [3 more O at 4.00 to 4.06 Å]", "Cu": "6 O (2 at 1.92, 2 at 1.94 and 2 at 2.32 Å) [CuO₆ octahedron, uneven bonds, angles 87 to 93°]", "Pu1": "6 O (2 at 1.81, 2 at 2.01 and 2 at 2.22 Å) [PuO₆ octahedron, uneven bonds]", "Pu2": "6 O (2 at 1.89, 2 at 1.92 and 2 at 2.22 Å) [PuO₆ octahedron, uneven bonds]", "Pu3": "6 O (2 at 1.89, 2 at 2.02 and 2 at 2.32 Å) [PuO₆ octahedron, uneven bonds]", "O1 and O5": "1 Pu at 1.89 Å, 1 Cu at 1.92 to 1.94 Å and 1 Cs at 3.46 to 3.49 Å", "O2 and O6": "2 Pu at 2.01 to 2.22 Å (138 to 140° apart) and 3 Cs at 3.34 to 3.75 Å", "O3": "1 Pu at 1.81 Å, 1 Cu at 2.32 Å and 1 Cs at 3.19 Å", "O4": "2 Pu at 1.92 and 2.32 Å (133° apart) and 2 Cs at 3.17 and 3.54 Å"}, "shortest_distances_of_other_pairs_Å": {"Cu–Pu": 3.61, "Pu–Pu": 3.89}, "lowest_mixture_of_other_formulas": [{"formula": "CsPuO4", "space_group": "P2_1/c", "share_of_atoms": 0.667, "formation_energy_eV_per_atom": -2.352, "structure_is_by_analogy": true}, {"formula": "PuO2", "space_group": "Fm-3m", "share_of_atoms": 0.167, "formation_energy_eV_per_atom": -3.613, "structure_is_from": "the Materials Project"}, {"formula": "Cu3O4", "space_group": "P2_1/c", "share_of_atoms": 0.13, "formation_energy_eV_per_atom": -0.753, "structure_is_by_analogy": true}, {"formula": "O2", "share_of_atoms": 0.037}], "energy_above_that_mixture_meV_per_atom": 71}, "structure": {"cell": {"a": 7.213, "b": 7.305, "c": 7.607, "alpha": 64.37, "beta": 64.57, "gamma": 64.85}, "sites": [["Cs", "2i", 0.3777, 0.3755, 0.3689], ["Cu", "1a", 0, 0, 0], ["Pu", "1b", 0, 0, 0.5], ["Pu", "1c", 0, 0.5, 0], ["Pu", "1d", 0.5, 0, 0], ["O", "2i", 0.0403, 0.7015, 0.0631], ["O", "2i", 0.0655, 0.6935, 0.6732], ["O", "2i", 0.0827, 0.067, 0.6524], ["O", "2i", 0.3012, 0.355, 0.9493], ["O", "2i", 0.3012, 0.9329, 0.9545], ["O", "2i", 0.3376, 0.9297, 0.3012]], "relaxed_in": "r²SCAN+U (U = 1 eV on Pu)", "before_relaxation": {"source": "a calculated one from the Alexandria database", "space_group": "R-3m", "cell": {"a": 7.887, "c": 17.702}, "sites": [["Cs", "6c", 0, 0, 0.3758], ["Cu", "3a", 0, 0, 0], ["Pu", "9d", 0.5, 0, 0.5], ["O", "18h", 0.1275, 0.8725, 0.9351], ["O", "18h", 0.1288, 0.8712, 0.1904]]}}, "notes_on_the_results": {"notes": ["The crystal's relaxation began in space group R-3m with 18 atoms in the primitive cell, and didn't keep that symmetry.", "Through its 6 O, Cu shares corners with 6 Pu. Through its 6 O, each Pu shares corners with 2 Cu and 4 Pu (Pu–O–Pu 133 to 140°). That count leaves out Cs.", "The magnetic order is undecided, since the lowest states are too close to rank with confidence.", "Occupations of the f shells' natural orbitals, out of 1 for each spin, with U = 1 eV on Pu: Pu2, majority 0.99, 0.60, 0.56, 0.32, 0.27, 0.26, 0.23 and minority 0.42 × 2, 0.24, 0.22, 0.20, 0.17, 0.00; Pu3, majority 0.99, 0.97, 0.59, 0.44, 0.28, 0.21, 0.18 and minority 0.37, 0.30, 0.19, 0.15, 0.14, 0.08, 0.00; Pu1, majority 0.99, 0.64, 0.47, 0.36, 0.27, 0.26, 0.18 and minority 0.57, 0.33, 0.26, 0.22, 0.20, 0.16, 0.00. These 5f orbitals are found without spin–orbit coupling, which would mix them, so the real states are combinations of them.", "The electrons with a U may settle in several states, and this is the lowest that a search found in this cell. The orbitals with a U have less symmetry than the starting structure, and the atoms were free to follow.", "The band gap is direct, at the zone-boundary point k = (0.5, 0.5, 0.5). Both edges of the gap belong to the majority spin. Here k is in the reciprocal axes of the conventional cell.", "The crystal has moments on Cu, which has no U, and in our tests on such compounds the gap in r²SCAN+U was typically a third of HSE06's."]}, "run_times": {"relaxation_and_ground_state": ["The learned potential PET-OMat, first guess at the structure, which DFT may not use (18 atoms): 8 s on 4 vCPUs (Intel Xeon).", "r²SCAN+U single point (18 atoms, 3×3×3 k-mesh, spin-polarised): 46 s on 4 vCPUs (Intel Xeon).", "r²SCAN+U single point, 47 runs: from 14 s (18 atoms, 3×3×3 k-mesh, spin-polarised, light settings) to 4.3 min (18 atoms, 144 k-points, spin-polarised) on 16 vCPUs, summing to 83 min.", "r²SCAN+U search for the lowest filling of the orbitals, 3 runs (18 atoms, spin-polarised, light settings): from 45 s (12 k-points) to 4.9 min (2×2×2 k-mesh) on 4 vCPUs, summing to 7.7 min.", "r²SCAN+U relaxation, 4 runs (spin-polarised): from 7.9 min (18 atoms, 4×4×4 k-mesh, 18 steps) to 22 min (18 atoms, 5×5×5 k-mesh, 24 steps) on 16 vCPUs, summing to 53 min.", "r²SCAN+U single point with band energies, 3 runs (18 atoms, spin-polarised): from 80 s (144 k-points, bands at 39 k-points) to 3.2 min (144 k-points, bands at 245 k-points) on 16 vCPUs, summing to 6.1 min.", "r²SCAN+U+SOC single point with band energies, 2 runs (18 atoms, 48 k-points): 9.9 min (bands at 16 k-points) and 17 min (with a search for the band edges over many further k-points) on 16 vCPUs.", "Together these used 46 vCPU-hours."]}}